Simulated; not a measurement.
{"film": "Ir", "face": "Ir(111)", "precursor": "Ir(MeCp)(chd)", "co_reactants": ["O3", "H2"], "abbreviations": {"MeCpH": "1-methylcyclopentadiene, C6H8", "MeCp": "methylcyclopentadienyl, C6H7", "chd": "1,3-cyclohexadiene, C6H8", "C6H6": "benzene, C6H6"}, "about": "A calculated cycle of thermal atomic layer deposition (ALD), in growth on one face of the film itself, so it says nothing of nucleation on another material. Its values are calculated, and use a measurement only where they say so. The precursor and the process may never have been tried, and volatility wasn't calculated. * marks an adsorbed species, (g) a gas and (s) a solid. Formulas show which atoms are joined, and no multiple bonds.", "caveat": "In rev-vdW-DF2's tests of this slab with Cl, CO and an adatom, a finer k-mesh than the energies' moved an energy of adsorption by up to 0.02 eV (1.0%), a wider cell (where the site was the same) by 0.05 eV (2.3%), and more held layers by 0.06 eV (2.9%), where the percentages are of those energies' mean size.", "series": ["Thermal ALD on Ir(111) with O3 and then H2, in which the metal's precursor changes", "Thermal ALD on Ir(111) from Ir(MeCp)(chd), in which the co-reactant changes", "Thermal ALD from Ir(MeCp)(chd) and O3 and then H2, in which the film or its face changes"], "conditions": "Ir(MeCp)(chd) at 10 Pa for 2 s, then O3 at 100 Pa for 10 s, then H2 at 100 Pa for 10 s, each followed by 5 s in vacuum.", "method": {"slab": "The slab was cut from the crystal at rev-vdW-DF2's lattice (a = 3.859 Å), and is 11.1 Å thick, with its lowest 67% of atoms held.", "dft": "Plane-wave PAW DFT in our DFT code. Each adsorbed fragment and each step was calculated alone on a slab about 11 to 14 Å wide. Learned potentials proposed poses and paths, and rev-vdW-DF2 gave the structures and the adsorbates' harmonic vibrations. r²SCAN+rVV10, optB88-vdW and RPBE are single points on those. optB88-vdW is close kin to rev-vdW-DF2, so their agreement shows little. RPBE has no dispersion, and can leave a molecule unbound on those structures, which acts as a false barrier to its landing, so its kinetics means little for bulky precursors.", "network": "The steps were listed by rule: the loss of each ligand, the scissions of small fragments, chosen transfers of H and of ligands, and the ways to volatile products. A step outside that list may be faster. A metal complex or silane that any of our cycles doses is taken only in the pose in which it lands, even where a step makes it on the face. Some have a form that is lower by 0.2 to about 2 eV, so such a step can be far too slow. A larger ligand breaks down only by the one or two routes that a rough search with the learned potential PET-MAD found easiest, and takes H in one order. That choice matters: for one Ru precursor, adding other cycles' carbon fragments cut the growth 7 to 600 times, and the precursor's own deposition thousands of times.", "rates": "Harmonic transition-state theory, on the adsorbates' own modes less a saddle's lowest, with those under 50 cm⁻¹ raised to that, and ideal gases with their full entropy. There's no tunnelling, and equivalent paths count once. Diffusion and a molecule's landing in its adsorbed state are assumed to have no barrier. An atom joins or leaves a solid, with no barrier, as a bare adatom. On a flat face a lone one usually lies well above the solid, so the last ligand may leave more easily at a real step or island. A metal atom can also do so with one of the face's O, as at a kink, and in a further run with one halogen. Either can give etching, which may or may not be real. Where DFT's layers of a compound film's own elements, or of Al or Zn, gather into islands, atoms also pass straight between those and the solids, which can speed etching as well as growth, though a step's values are a lone adatom's. Other atoms first have to leave theirs.", "simulation": "Our own mean-field rate equations, with 15 sites a nm² and nothing fitted to measurements, ran from the clean face for up to 100 cycles. Residues can go on building up for thousands, so even a growth that isn't marked as still changing may later fall, or stop. By-products never return, one with a metal, Si or B but no C or H leaves no faster than its vapour pressure in that functional allows (where it isn't also a reactant, and the calculated solids and 100 Pa of O2 can make it up; RPBE's is often many powers of ten above the others', and can give false etching), and the face keeps its structure. In a cycle, residues stay on top and block the face, and a solid that their chemical potentials favour is only noted. The precursor was also run by itself, on the steps that all its cycles on this face share, and once more with its metal's carbides, nitrides, oxides and phosphides free to grow and one atomic layer of the film within reach. Any carbon of its own can also become graphite, with no barrier, in a third such run, and in no other. In those three its own O, and its N except on a nitride, are crowded as its other fragments are. No other solid has a surface of its own, so the model can miss the growth of an oxide that ends a real window. The cycles ended sooner only where they repeated exactly, or were very slow to integrate. Any others are marked as still changing if their deposit varied by over 5% plus 0.005 atoms a nm² in the last 30, unless they swing. A swing's mean can depend on the time steps. Bare foreign adatoms that are under 1e-20 a site name no solid, unless the face also holds islands of them, or bare carbon chains.", "crowding": "A fragment's binding weakens as in DFT's layers of it, or of one with the same two or more atoms other than H, and steeply beyond the densest, which a small cell can make too sharp for a large ligand. Any other, and NH3, is raised by the layer's spreading pressure times its van der Waals footprint, and if it's volatile by at most its binding. Any attraction in DFT's layers is left out, unless single atoms gather into islands. A gas with a calculated vapour pressure counts as volatile above 1e-4 Pa, a sharp switch that can itself start or stop the growth. Only this cycle's own layers lend their curves, so another cycle on this face may crowd the same fragment differently. A molecule that may lie on top of the layer takes almost no room, so one that evaporates slowly can pile up past a layer. A metal complex's saddle is raised as its reactants are, and any other by the mean of its two sides. There are no hydrogen bonds between unlike species, so NH3 and H2O are hindered too much. In 5678 of our rev-vdW-DF2 calculations of a fragment or a saddle in a layer of another, made after this rule was chosen, the mean rise was 0.52 eV, and 0.80 eV by this rule, whose mean error was 0.50 eV (77% of the rises' mean size). 40% of those layers were of O, CO, Cl or F, and 75% on pure metals. A full layer can jam, since a step's products need their whole size in it, which can give a false lack of growth. Growth can be very sensitive to those sizes: making one residue 7% smaller cut one cycle's a hundredfold, and giving fragments that differ only in H their own sizes, in place of one, moved some onsets by over 200 K, in several functionals alike. The model also assumes that H crowds only H, that bare metal atoms crowd only each other, that a co-reactant's own O, N, halogen, Si, B, Al or Zn species crowd only each other (but for O beside a halide or oxide precursor), and that all the rest crowd each other. In DFT's layers those groups do crowd each other. The assumption stands in for a real layer's defects and for reactions on top of it, so the groups' amounts can add up to more than a real face holds. One further run has a single group. Where a layer was calculated in two cells, and its lone fragment binds more strongly in the wider one than in the narrower, that gain counts as part of the crowding here, also for the fragments that take its curve, and so isn't in the printed steps."}, "checks_against_measurements": ["This model missed our pass mark against published processes (70% of each outcome right, and temperatures within 50 K, better than guessing their median and 75% in order). So did an earlier version, whose cases guided its changes. It ran at its own doses, on flat faces, and is fitted to no case, but wasn't built blind to any. Growth counted, self-limited or not, at any temperature that the paper tried, unless one foreign solid stayed favoured. The figures are rev-vdW-DF2's. Its new cases are too few for a pass. Of 6 processes that grew the metal, it grew it in 3, but all of those are just old cases with one more dose. In 6 that grew an oxide or a nitride, it grew no metal, but nothing else either. For 7 precursors, its temperatures of decomposition were a mean 219 K from the published ones (42% of the absolute temperature; +162 K with its sign), or 120 K (23%; +40 K) if their carbon can become graphite, against 85 K for guessing their median. Many of the published ones are only upper bounds, and one is disputed. On the old cases, which are no test of the changes, it grew the metal in 19 of the 24 that did (RPBE in 4, and rev-vdW-DF2 in 2 if every adsorbate crowds every other), and wrongly in 3 of the 11 that didn't. It was off by 78 K (16%; +58 K) in 18 lowest reported temperatures of growth, against 47 K for guessing, and by 267 K (50%; +255 K) in 8 of decomposition, or 126 K (24%; +37 K) with graphite, against 86 K. Temperatures outside 50 to 650 °C count as those ends, and without graphite 9 of the 15 precursors didn't decompose below 650 °C. Most of the processes that grew the metal burn the ligands of Ru, Rh or Ir, and none confirms the model's growth from a chloride, or of a silicide or an aluminide.", "Against the tabulated enthalpies of 26 whole reactions of 12 precursors (halides, carbonyls and RuO₄), for each molecule of precursor, the mean absolute error was 1.57 eV (47% of the mean size) in rev-vdW-DF2, 1.59 (47%) in r²SCAN+rVV10, 1.94 (57%) in optB88-vdW and 1.76 (52%) in RPBE. Every one was too far uphill in every method, so the methods' spread doesn't show this error. VASP repeated three of them in all but RPBE, and was a further 0.05 to 0.36 eV uphill (2% to 13% of the error). In rev-vdW-DF2, 93 differences between them of over 0.3 eV (5.1 on average) were 15% off, and 95% had the right sign. So rev-vdW-DF2 missed our pass mark (0.5 eV and 15%). For 3 that burn two precursors' ligands, the mean absolute error was 5.53 eV (8.9% of the mean size) in rev-vdW-DF2, 4.46 (7.1%) in r²SCAN+rVV10, 5.67 (9.1%) in optB88-vdW and 4.88 (7.8%) in RPBE. So rev-vdW-DF2 missed our pass mark (the same).", "Against 15 barriers of small molecules on Ru, Rh, Ir and NiAl, derived from measurements (three are those of functionals that match molecular beams, one of them RPBE), the mean absolute error was 0.41 eV (46% of the mean size) in rev-vdW-DF2, 0.50 (55%) in r²SCAN+rVV10, 0.35 (39%) in optB88-vdW and 0.16 (18%) in RPBE. On average rev-vdW-DF2 put the 7 from the gas 0.56 eV (77%) too low, the 5 splittings on the surface 0.29 eV (31%) too low and the 3 recombinations 0.28 eV (22%) too high. In rev-vdW-DF2, 29 differences between them of over 0.2 eV (0.87 on average) were 58% off, and 86% had the right sign. So rev-vdW-DF2 missed our pass mark (0.2 eV and 25%, with differences under 50% off and 85% right in sign). RPBE met it. Trends between faces are barely tested. No measured case had a halogen, a precursor or a large ligand, or was on Mo or a silicide.", "Against 9 binding energies of H, O and small molecules on Ru, Rh and Ir, derived from measurements, the mean absolute error was 0.33 eV (29% of the mean size) in rev-vdW-DF2, 0.49 (43%) in r²SCAN+rVV10, 0.33 (29%) in optB88-vdW and 0.29 (25%) in RPBE. In rev-vdW-DF2, all of them were too strong. RPBE's error is mostly that of NH₃ and two alkanes, which it binds too weakly or not at all. In rev-vdW-DF2, 7 differences between them of over 0.2 eV (0.61 on average) were 25% off, and 100% had the right sign. So rev-vdW-DF2 missed our pass mark (0.2 eV and 25%, with differences under 50% off and 85% right in sign). Trends between faces are barely tested. No measured case had a halogen, a precursor or a large ligand, or was on Mo or a compound."], "this_network": {"fragments": 109, "steps": {"with a saddle": 183, "with no saddle on their lowest proposed path": 2, "with an estimated top": 7, "left out for want of a value": 1}, "layers": 12, "left_out": ["CH3CH* + O* → CH3C* + OH*"]}, "how_steps_are_given": "Each functional's list is the reaction energy and the barrier (electronic, in eV), and log10 of the rate constant per second at 200, 300 and 400 °C. All are for the bare face, and count from reactants that lie apart, so crowding changes them. A rate is the constant times each reactant's coverage, and a landing's is for one site at its dose's pressure. The bonds and the prefactor are rev-vdW-DF2's, and the prefactor goes with the electronic barrier at 300 °C. The lists of fastest steps rank only scissions, chosen transfers and desorption, and not additions or most other reverse steps, which may be faster.", "cycle": {"simulation": "rev-vdW-DF2's at 250 °C", "outcome": "self-limited growth", "its last cycle's balance for each Ir atom, to two figures, without traces but with side reactions, which an endless supply of gas can make huge": "Ir(MeCp)(chd)(g) + 630000 O3(g) + 3.9 H2(g) → Ir(s) + 0.32 C6H6(g) + 10 CO2(g) + 950000 O2(g) + 10 H2O(g)", "route": "One closed route along that cycle's net flows, for one unit of Ir. Others run beside it, so its net reaction needn't be the balance. On balance this route takes up no H2.", "net": {"reaction": "Ir(MeCp)(chd)(g) + 63/2 O3(g) → Ir(s) + 12 CO2(g) + 63/2 O2(g) + 15/2 H2O(g)", "electronic energy, and free energy at 200, 300 and 400 °C with each gas at 1 bar, in eV": {"rev-vdW-DF2": [-107.52, -119.84, -122.52, -125.14], "r²SCAN+rVV10": [-122.4, -134.72, -137.41, -140.03], "optB88-vdW": [-109.21, -121.53, -124.22, -126.84], "RPBE": [-111.78, -124.1, -126.79, -129.41]}, "agreement": "The functionals agree on the sign at 300 °C, where they differ by up to 14.89 eV, or 12% of its mean size.", "by_other_methods": {"about": "Enthalpy at 298 K, partly from measurement. The gases and the solid's free atoms are in each method, in Gaussians, with rev-vdW-DF2's vibrations. The atoms condense by their elements' measured enthalpies of sublimation (CRC Handbook, 2000), and a compound forms from its elements in rev-vdW-DF2. It has no spin–orbit coupling, whose lowering of a heavy atom would put deposition further downhill. No rate or simulation uses it. Against the tabulated enthalpies of 12 reductions of gaseous halides and oxides by H₂, the mean absolute error was 0.46 eV (20% of the mean size) in ωB97M-V, 0.55 (23%) in ωB97M(2) and 0.35 (15%) in CCSD(T). So ωB97M-V missed our pass mark (0.5 eV and 15%). On the 26 reactions by which the slabs' methods were checked, the mean absolute error was 0.72 eV (21% of the mean size) in ωB97M-V, 0.85 (25%) in ωB97M(2) and 0.32 (9.4%) in CCSD(T). On the 3 that burn ligands, the mean absolute error was 1.68 eV (2.7% of the mean size) in ωB97M-V, 1.68 (2.7%) in ωB97M(2) and 0.32 (2.1%) in CCSD(T) (on the 1 that gave a value). No scored case had Rh or Ir.", "enthalpy_at_25_°C_eV": {"CCSD(T)": -118.67, "ωB97M-V": -128.15, "ωB97M(2)": -126.37}}}, "doses": [{"dose": "Ir(MeCp)(chd)", "sum": "Ir(MeCp)(chd)(g) → Ir(s) + 2 CCHCHCHC* + 7/2 H2(g) + 2 CH*", "steps": [{"step": "Ir(MeCp)(chd)(g) → Ir(MeCp)(chd)*", "rev-vdW-DF2": [-1.18, 0.0, 3.6, 3.6, 3.6], "r²SCAN+rVV10": [-1.57, 0.0, 3.6, 3.6, 3.6], "optB88-vdW": [-1.26, 0.0, 3.6, 3.6, 3.6], "RPBE": [0.53, 0.53, -7.6, -6.5, -5.7]}, {"step": "Ir(MeCp)(chd)* → Ir(chd)* + (MeCp)*", "note": "Its top isn't a converged saddle, but is held where a learned potential's was.", "rev-vdW-DF2": [-2.94, 0.32, 9.7, 10.1, 10.4], "r²SCAN+rVV10": [-3.18, 0.25, 10.5, 10.8, 11.0], "optB88-vdW": [-2.81, 0.43, 8.5, 9.1, 9.6], "RPBE": [-2.25, 1.01, 2.3, 4.0, 5.2], "log10_prefactor": 12.9}, {"step": "Ir(chd)* → Ir(cyclo[CH2CHCHCHCHCH])* + H*", "rev-vdW-DF2": [-0.08, 0.57, 8.1, 8.8, 9.4], "r²SCAN+rVV10": [-0.14, 0.59, 7.8, 8.7, 9.2], "optB88-vdW": [-0.04, 0.58, 8.0, 8.8, 9.3], "RPBE": [0.04, 0.87, 4.9, 6.2, 7.2], "bonds_at_the_saddle": "C–H 1.53 Å", "log10_prefactor": 13.9}, {"step": "Ir(cyclo[CH2CHCHCHCHCH])* → Ir* + cyclo[CH2CHCHCHCHCH]*", "rev-vdW-DF2": [0.1, 0.68, 4.5, 5.6, 6.4], "r²SCAN+rVV10": [0.0, 0.62, 5.2, 6.2, 6.9], "optB88-vdW": [0.19, 0.78, 3.5, 4.8, 5.7], "RPBE": [0.91, 1.55, -4.7, -2.0, -0.1], "bonds_at_the_saddle": "Ir–C 2.31 Å", "log10_prefactor": 11.6}, {"step": "cyclo[CH2CHCHCHCHCH]* → C6H6* + H*", "rev-vdW-DF2": [-0.47, 0.44, 9.3, 9.9, 10.4], "r²SCAN+rVV10": [-0.54, 0.41, 9.6, 10.2, 10.6], "optB88-vdW": [-0.41, 0.54, 8.2, 9.0, 9.6], "RPBE": [-0.35, 0.55, 8.1, 9.0, 9.6], "bonds_at_the_saddle": "C–H 1.50 Å", "log10_prefactor": 13.8}, {"step": "(MeCp)* → cyclo[C(CH2)CHCHCHCH]* + H*", "rev-vdW-DF2": [-0.49, 0.51, 9.1, 9.9, 10.4], "r²SCAN+rVV10": [-0.62, 0.43, 9.9, 10.5, 11.0], "optB88-vdW": [-0.43, 0.61, 8.0, 9.0, 9.6], "RPBE": [-0.32, 0.66, 7.5, 8.5, 9.3], "bonds_at_the_saddle": "C–H 1.38 Å", "log10_prefactor": 14.3}, {"step": "cyclo[C(CH2)CHCHCHCH]* → cyclo[C(CH)CHCHCHCH]* + H*", "rev-vdW-DF2": [0.59, 1.1, 2.6, 4.4, 5.7], "r²SCAN+rVV10": [0.54, 1.11, 2.6, 4.4, 5.7], "optB88-vdW": [0.68, 1.21, 1.4, 3.4, 4.9], "RPBE": [0.67, 1.19, 1.7, 3.7, 5.1], "bonds_at_the_saddle": "C–H 1.51 Å", "log10_prefactor": 14.1}, {"step": "C6H6* → cyclo[CCHCHCHCHCH]* + H*", "rev-vdW-DF2": [0.56, 1.2, 2.2, 4.2, 5.7], "r²SCAN+rVV10": [0.47, 1.16, 2.6, 4.5, 5.9], "optB88-vdW": [0.62, 1.29, 1.2, 3.4, 4.9], "RPBE": [0.6, 1.26, 1.6, 3.7, 5.2], "bonds_at_the_saddle": "C–H 1.58 Å", "log10_prefactor": 14.7}, {"step": "cyclo[C(CH)CHCHCHCH]* → cyclo[C(C)CHCHCHCH]* + H*", "rev-vdW-DF2": [0.02, 0.63, 7.7, 8.7, 9.4], "r²SCAN+rVV10": [-0.04, 0.61, 8.0, 8.9, 9.6], "optB88-vdW": [0.08, 0.71, 6.9, 8.0, 8.8], "RPBE": [0.07, 0.69, 7.1, 8.2, 9.0], "bonds_at_the_saddle": "C–H 1.49 Å", "log10_prefactor": 14.3}, {"step": "cyclo[CCHCHCHCHCH]* → cyclo[CCCHCHCHCH]* + H*", "rev-vdW-DF2": [0.26, 1.01, 3.8, 5.6, 6.9], "r²SCAN+rVV10": [0.37, 1.17, 2.1, 4.2, 5.7], "optB88-vdW": [0.09, 0.84, 5.6, 7.1, 8.1], "RPBE": [-0.25, 0.51, 9.1, 10.0, 10.7], "bonds_at_the_saddle": "C–H 1.23 Å", "log10_prefactor": 14.5}, {"step": "cyclo[CCCHCHCHCH]* → CCHCHCHCHC*", "rev-vdW-DF2": [-0.6, 1.0, 3.3, 5.1, 6.3], "r²SCAN+rVV10": [-0.85, 1.04, 2.9, 4.7, 6.0], "optB88-vdW": [-0.36, 1.08, 2.5, 4.4, 5.7], "RPBE": [-0.09, 1.03, 3.0, 4.8, 6.1], "bonds_at_the_saddle": "C–C 1.85 Å", "log10_prefactor": 13.9}, {"step": "cyclo[C(C)CHCHCHCH]* → cyclo[C(C)CCHCHCH]* + H*", "rev-vdW-DF2": [0.34, 0.98, 4.6, 6.3, 7.4], "r²SCAN+rVV10": [0.34, 1.02, 4.2, 5.9, 7.1], "optB88-vdW": [0.28, 0.96, 4.9, 6.5, 7.6], "RPBE": [0.17, 0.84, 6.1, 7.5, 8.5], "bonds_at_the_saddle": "C–H 1.47 Å", "log10_prefactor": 14.9}, {"step": "cyclo[C(C)CCHCHCH]* → CCHCHCHCC*", "rev-vdW-DF2": [-0.29, 0.95, 4.1, 5.8, 7.0], "r²SCAN+rVV10": [-0.3, 1.03, 3.2, 5.1, 6.4], "optB88-vdW": [-0.37, 0.93, 4.3, 6.0, 7.2], "RPBE": [-0.51, 0.8, 5.7, 7.1, 8.2], "bonds_at_the_saddle": "C–C 1.96 Å", "log10_prefactor": 14.2}, {"step": "CCHCHCHCHC* → CCHCHCHCC* + H*", "rev-vdW-DF2": [0.47, 1.58, -1.3, 1.4, 3.4], "r²SCAN+rVV10": [0.55, 1.74, -3.0, 0.0, 2.2], "optB88-vdW": [0.34, 1.5, -0.5, 2.1, 4.0], "RPBE": [0.12, 1.29, 1.7, 4.0, 5.5], "bonds_at_the_saddle": "C–H 1.41 Å", "log10_prefactor": 15.3}, {"step": "CCHCHCHCC* → CCHCHCHC* + C*", "times": "2", "rev-vdW-DF2": [-0.56, 0.9, 4.0, 5.6, 6.7], "r²SCAN+rVV10": [-0.75, 0.92, 3.8, 5.4, 6.6], "optB88-vdW": [-0.4, 1.0, 3.0, 4.8, 6.0], "RPBE": [-0.23, 1.04, 2.5, 4.4, 5.7], "bonds_at_the_saddle": "C–C 1.92 Å", "log10_prefactor": 13.5}, {"step": "C* + H* → CH*", "times": "2", "rev-vdW-DF2": [-0.47, 0.63, 6.5, 7.6, 8.4], "r²SCAN+rVV10": [-0.37, 0.68, 6.0, 7.2, 8.1], "optB88-vdW": [-0.5, 0.66, 6.2, 7.3, 8.2], "RPBE": [-0.54, 0.62, 6.6, 7.7, 8.5], "bonds_at_the_saddle": "C–H 1.53 Å", "log10_prefactor": 13.2}, {"step": "2 H* → H2*", "times": "7/2", "rev-vdW-DF2": [0.96, 1.01, 4.0, 6.0, 7.3], "r²SCAN+rVV10": [1.18, 1.19, 2.2, 4.4, 6.0], "optB88-vdW": [0.88, 0.95, 4.7, 6.5, 7.8], "RPBE": [0.77, 0.93, 4.9, 6.7, 7.9], "bonds_at_the_saddle": "H–H 0.76 Å", "log10_prefactor": 14.9}, {"step": "H2* → H2(g)", "times": "7/2", "rev-vdW-DF2": [0.05, 0.05, 11.1, 11.0, 11.0], "r²SCAN+rVV10": [0.06, 0.06, 11.0, 10.9, 10.9], "optB88-vdW": [0.06, 0.06, 11.0, 10.9, 10.9], "RPBE": [-0.02, 0.0, 11.8, 11.6, 11.5], "log10_prefactor": 11.4}, {"step": "Ir* → Ir(s)", "reaction_energy_eV": {"rev-vdW-DF2": -1.83, "r²SCAN+rVV10": -1.93, "optB88-vdW": -1.73, "RPBE": -1.72}}]}, {"dose": "O3", "sum": "2 CCHCHCHC* + 63/2 O3(g) + 2 CH* → 12 CO2(g) + 63/2 O2(g) + 4 H2O(g) + 7/2 O*", "steps": [{"step": "O3(g) → O3*", "times": "63/2", "rev-vdW-DF2": [-2.67, 0.0, 5.1, 5.0, 5.0], "r²SCAN+rVV10": [-3.07, 0.0, 5.1, 5.0, 5.0], "optB88-vdW": [-2.73, 0.0, 5.1, 5.0, 5.0], "RPBE": [-1.75, 0.0, 5.1, 5.0, 5.0]}, {"step": "O3* → O2* + O*, with no saddle by assumption", "times": "63/2", "note": "Many starts of O3* fell apart as they relaxed on the learned potential PET-MAD, so the simulation lets it split and rejoin with no saddle, beside any path that has one. DFT didn't test that.", "reaction_energy_eV": {"rev-vdW-DF2": -2.21, "r²SCAN+rVV10": -2.34, "optB88-vdW": -2.23, "RPBE": -2.12}}, {"step": "CCHCHCHC* + O* → CCHCH(O)CHC*", "times": "2", "rev-vdW-DF2": [0.71, 1.25, -1.2, 1.1, 2.8], "r²SCAN+rVV10": [0.72, 1.4, -2.8, -0.2, 1.6], "optB88-vdW": [0.77, 1.26, -1.2, 1.1, 2.7], "RPBE": [0.76, 1.26, -1.3, 1.0, 2.7], "bonds_at_the_saddle": "C–O 2.01 Å", "log10_prefactor": 12.1}, {"step": "CCHCH(O)CHC* → CCHCHO* + CHC*", "times": "2", "rev-vdW-DF2": [0.11, 0.87, 5.2, 6.7, 7.8], "r²SCAN+rVV10": [0.01, 0.9, 4.9, 6.5, 7.6], "optB88-vdW": [0.09, 0.84, 5.5, 7.0, 8.0], "RPBE": [-0.01, 0.87, 5.2, 6.8, 7.9], "bonds_at_the_saddle": "C–C 2.26 Å", "log10_prefactor": 14.4}, {"step": "CCHCHO* → CCHCO* + H*", "times": "2", "rev-vdW-DF2": [-0.08, 0.65, 7.9, 8.9, 9.6], "r²SCAN+rVV10": [-0.07, 0.68, 7.5, 8.5, 9.3], "optB88-vdW": [-0.04, 0.71, 7.1, 8.3, 9.1], "RPBE": [-0.16, 0.56, 8.8, 9.6, 10.2], "bonds_at_the_saddle": "C–H 1.46 Å", "log10_prefactor": 14.5}, {"step": "CCHCO* → CHC* + CO*", "times": "2", "rev-vdW-DF2": [-0.43, 0.69, 6.9, 8.1, 8.9], "r²SCAN+rVV10": [-0.61, 0.68, 7.0, 8.2, 9.0], "optB88-vdW": [-0.43, 0.67, 7.1, 8.3, 9.1], "RPBE": [-0.52, 0.69, 6.9, 8.2, 9.0], "bonds_at_the_saddle": "C–C 2.06 Å", "log10_prefactor": 14.2}, {"step": "CHC* + O* → CHCO*", "times": "4", "rev-vdW-DF2": [-0.66, 1.32, -1.1, 1.3, 3.0], "r²SCAN+rVV10": [-0.48, 1.48, -2.9, -0.1, 1.8], "optB88-vdW": [-0.74, 1.29, -0.9, 1.5, 3.2], "RPBE": [-0.95, 1.3, -1.0, 1.5, 3.1], "bonds_at_the_saddle": "C–O 2.00 Å", "log10_prefactor": 12.9}, {"step": "CHCO* → CO* + CH*", "times": "4", "rev-vdW-DF2": [-1.31, 0.41, 9.4, 10.1, 10.6], "r²SCAN+rVV10": [-1.49, 0.37, 9.9, 10.5, 10.9], "optB88-vdW": [-1.3, 0.44, 9.2, 9.9, 10.4], "RPBE": [-1.37, 0.39, 9.6, 10.3, 10.8], "bonds_at_the_saddle": "C–C 1.66 Å", "log10_prefactor": 13.7}, {"step": "O2* → O2(g)", "times": "63/2", "rev-vdW-DF2": [1.59, 1.59, 0.3, 3.2, 5.1], "r²SCAN+rVV10": [1.55, 1.55, 0.8, 3.6, 5.5], "optB88-vdW": [1.61, 1.61, 0.2, 3.0, 5.0], "RPBE": [0.87, 0.87, 8.0, 9.5, 10.5], "log10_prefactor": 17.2}, {"step": "CH* + O* → HCO*", "times": "6", "rev-vdW-DF2": [0.29, 1.7, -4.9, -1.7, 0.5], "r²SCAN+rVV10": [0.35, 1.84, -6.3, -2.9, -0.5], "optB88-vdW": [0.21, 1.69, -4.7, -1.6, 0.6], "RPBE": [0.12, 1.67, -4.5, -1.4, 0.8], "bonds_at_the_saddle": "C–O 1.88 Å", "log10_prefactor": 13.2}, {"step": "HCO* → CO* + H*", "times": "6", "rev-vdW-DF2": [-1.07, 0.51, 8.8, 9.6, 10.2], "r²SCAN+rVV10": [-1.16, 0.61, 7.7, 8.8, 9.5], "optB88-vdW": [-1.07, 0.5, 8.9, 9.7, 10.3], "RPBE": [-1.24, 0.36, 10.4, 10.9, 11.3], "bonds_at_the_saddle": "C–H 1.18 Å", "log10_prefactor": 14.1}, {"step": "CO* + O* → CO2*", "times": "12", "rev-vdW-DF2": [0.8, 1.28, -0.9, 1.5, 3.2], "r²SCAN+rVV10": [0.99, 1.42, -2.3, 0.4, 2.2], "optB88-vdW": [0.75, 1.3, -1.0, 1.4, 3.0], "RPBE": [0.36, 1.35, -1.5, 1.0, 2.7], "bonds_at_the_saddle": "O–C 1.76 Å", "log10_prefactor": 12.8}, {"step": "CO2* → CO2(g)", "times": "12", "rev-vdW-DF2": [0.17, 0.17, 12.3, 12.5, 12.6], "r²SCAN+rVV10": [0.26, 0.26, 11.4, 11.7, 11.9], "optB88-vdW": [0.22, 0.22, 11.8, 12.0, 12.2], "RPBE": [-0.1, 0.0, 13.0, 13.1, 13.1], "log10_prefactor": 14.0}, {"step": "H* + O* → OH*", "times": "4", "rev-vdW-DF2": [0.26, 1.18, 1.0, 3.1, 4.6], "r²SCAN+rVV10": [0.29, 1.33, -0.6, 1.8, 3.5], "optB88-vdW": [0.25, 1.21, 0.7, 2.9, 4.4], "RPBE": [0.2, 1.17, 1.1, 3.2, 4.7], "bonds_at_the_saddle": "O–H 1.43 Å", "log10_prefactor": 13.5}, {"step": "OH* + H* → H2O*", "times": "4", "rev-vdW-DF2": [-0.23, 0.56, 7.7, 8.6, 9.3], "r²SCAN+rVV10": [-0.18, 0.68, 6.4, 7.5, 8.4], "optB88-vdW": [-0.23, 0.57, 7.5, 8.5, 9.2], "RPBE": [-0.38, 0.49, 8.4, 9.3, 9.8], "bonds_at_the_saddle": "O–H 1.48 Å", "log10_prefactor": 13.6}, {"step": "H2O* → H2O(g)", "times": "4", "rev-vdW-DF2": [0.53, 0.53, 10.0, 10.8, 11.3], "r²SCAN+rVV10": [0.7, 0.7, 8.2, 9.3, 10.1], "optB88-vdW": [0.52, 0.52, 10.1, 10.9, 11.4], "RPBE": [0.08, 0.08, 13.0, 13.1, 13.1], "log10_prefactor": 15.5}]}, {"dose": "H2", "sum": "7/2 H2(g) + 7/2 O* → 7/2 H2O(g)", "steps": [{"step": "H2(g) → H2*", "times": "7/2", "rev-vdW-DF2": [-0.05, 0.0, 5.8, 5.7, 5.7], "r²SCAN+rVV10": [-0.06, 0.0, 5.8, 5.7, 5.7], "optB88-vdW": [-0.06, 0.0, 5.8, 5.7, 5.7], "RPBE": [0.02, 0.02, 5.8, 5.7, 5.7]}, {"step": "H2* → 2 H*", "times": "7/2", "rev-vdW-DF2": [-0.96, 0.06, 10.7, 10.8, 10.9], "r²SCAN+rVV10": [-1.18, 0.0, 11.3, 11.3, 11.3], "optB88-vdW": [-0.88, 0.07, 10.6, 10.7, 10.8], "RPBE": [-0.77, 0.16, 9.6, 9.9, 10.1], "bonds_at_the_saddle": "H–H 0.76 Å", "log10_prefactor": 11.3}, {"step": "H* + O* → OH*", "times": "7/2", "values": "as above"}, {"step": "OH* + H* → H2O*", "times": "7/2", "values": "as above"}, {"step": "H2O* → H2O(g)", "times": "7/2", "values": "as above"}]}]}, "competing_reactions": {"fastest_steps_of_each_reactant_and_ligand": {"Ir(MeCp)(chd)*": [{"step": "Ir(MeCp)(chd)* → Ir(chd)* + (MeCp)*", "values": "as above"}, {"step": "Ir(MeCp)(chd)* → Ir(cyclo[CH2CHCHCHCHCH])(MeCp)* + H*", "rev-vdW-DF2": [-2.83, 0.49, 8.9, 9.8, 10.4], "r²SCAN+rVV10": [-3.16, 0.63, 7.4, 8.5, 9.3], "optB88-vdW": [-2.6, 0.49, 9.0, 9.8, 10.4], "RPBE": [-1.2, 0.03, 13.0, 13.1, 13.1], "bonds_at_the_saddle": "C–H 1.60 Å", "log10_prefactor": 14.1}, {"step": "Ir(MeCp)(chd)* → Ir(cyclo[C(CH2)CHCHCHCH])(chd)* + H*", "rev-vdW-DF2": [-2.82, 0.6, 7.7, 8.8, 9.5], "r²SCAN+rVV10": [-3.1, 0.62, 7.5, 8.6, 9.3], "optB88-vdW": [-2.63, 0.71, 6.6, 7.8, 8.7], "RPBE": [-1.71, 0.58, 8.0, 9.0, 9.7], "bonds_at_the_saddle": "C–H 1.44 Å", "log10_prefactor": 14.1}, {"step": "Ir(MeCp)(chd)* → Ir(MeCp)(chd)(g)", "rev-vdW-DF2": [1.18, 1.18, 5.9, 8.1, 9.6], "r²SCAN+rVV10": [1.57, 1.57, 1.8, 4.6, 6.6], "optB88-vdW": [1.26, 1.26, 5.0, 7.3, 8.9], "RPBE": [-0.53, 0.0, 13.0, 13.1, 13.1], "log10_prefactor": 18.5}], "O3*": [{"step": "O3* → O2* + O*", "note": "Its lowest proposed path had no saddle. Any further barrier is the height of a pose on that path over the lowest one.", "rev-vdW-DF2": [-2.21, 0.0, 12.6, 12.5, 12.5], "r²SCAN+rVV10": [-2.34, 0.0, 12.9, 12.9, 12.8], "optB88-vdW": [-2.23, 0.0, 12.8, 12.8, 12.7], "RPBE": [-2.12, 0.04, 12.0, 12.1, 12.1], "log10_prefactor": 12.5}, {"step": "O3* → O3(g)", "rev-vdW-DF2": [2.67, 2.67, -11.4, -6.6, -3.2], "r²SCAN+rVV10": [3.07, 3.07, -15.6, -10.0, -6.2], "optB88-vdW": [2.73, 2.73, -12.0, -7.1, -3.6], "RPBE": [1.75, 1.75, -1.5, 1.6, 3.7], "log10_prefactor": 16.9}], "H2*": [{"step": "H2* → H2(g)", "values": "as above"}, {"step": "H2* → 2 H*", "values": "as above"}], "(MeCp)*": [{"step": "(MeCp)* → cyclo[C(CH2)CHCHCHCH]* + H*", "values": "as above"}, {"step": "(MeCp)* + O* → cyclo[C(CH2)CHCHCHCH]* + OH*", "rev-vdW-DF2": [-0.23, 1.1, 2.5, 4.3, 5.6], "r²SCAN+rVV10": [-0.33, 1.15, 2.0, 3.9, 5.2], "optB88-vdW": [-0.18, 1.11, 2.4, 4.3, 5.5], "RPBE": [-0.12, 1.13, 2.2, 4.0, 5.4], "bonds_at_the_saddle": "C–H 1.46 Å, H–O 1.13 Å", "log10_prefactor": 14.0}], "chd*": [{"step": "chd* → cyclo[CH2CHCHCHCHCH]* + H*", "rev-vdW-DF2": [-0.48, 0.44, 9.2, 9.8, 10.3], "r²SCAN+rVV10": [-0.6, 0.4, 9.6, 10.2, 10.6], "optB88-vdW": [-0.42, 0.53, 8.2, 9.0, 9.6], "RPBE": [-0.35, 0.56, 7.9, 8.8, 9.4], "bonds_at_the_saddle": "C–H 1.48 Å", "log10_prefactor": 13.7}, {"step": "chd* → chd(g)", "rev-vdW-DF2": [2.53, 2.53, -7.9, -3.2, 0.0], "r²SCAN+rVV10": [2.96, 2.96, -12.5, -7.0, -3.3], "optB88-vdW": [2.38, 2.38, -6.3, -1.9, 1.1], "RPBE": [0.81, 0.81, 10.5, 11.9, 12.9], "log10_prefactor": 19.0}]}, "the_precursor_alone": {"about": "One dose and purge of the precursor on the clean face at 400 °C, in rev-vdW-DF2's simulation.", "gases_given_off_less_taken_up_per_nm2": {"H2(g)": 6.2, "Ir(MeCp)(chd)(g)": -1.7, "C6H6(g)": 0.55}, "left_on_each_nm2": {"CCHCHCHC*": 2.6, "CCHCHC*": 0.82, "C*": 0.56}, "one_of_its_routes": "Ir(MeCp)(chd)(g) → Ir(s) + C6H6(g) + CCHCHCHC* + 3 H2(g) + C*", "steps": [{"step": "Ir(MeCp)(chd)(g) → Ir(MeCp)(chd)*", "values": "as above"}, {"step": "Ir(MeCp)(chd)* → Ir(chd)* + (MeCp)*", "values": "as above"}, {"step": "Ir(chd)* → Ir(cyclo[CH2CHCHCHCHCH])* + H*", "values": "as above"}, {"step": "Ir(cyclo[CH2CHCHCHCHCH])* → Ir* + cyclo[CH2CHCHCHCHCH]*", "values": "as above"}, {"step": "cyclo[CH2CHCHCHCHCH]* → C6H6* + H*", "values": "as above"}, {"step": "(MeCp)* → cyclo[C(CH2)CHCHCHCH]* + H*", "values": "as above"}, {"step": "cyclo[C(CH2)CHCHCHCH]* → cyclo[C(CH)CHCHCHCH]* + H*", "values": "as above"}, {"step": "C6H6* → C6H6(g)", "rev-vdW-DF2": [2.29, 2.29, -6.0, -1.8, 1.1], "r²SCAN+rVV10": [2.73, 2.73, -10.8, -5.8, -2.3], "optB88-vdW": [2.04, 2.04, -3.4, 0.3, 2.9], "RPBE": [0.5, 0.5, 13.0, 13.1, 13.1], "log10_prefactor": 18.3}, {"step": "cyclo[C(CH)CHCHCHCH]* → cyclo[C(C)CHCHCHCH]* + H*", "values": "as above"}, {"step": "cyclo[C(C)CHCHCHCH]* → cyclo[C(C)CCHCHCH]* + H*", "values": "as above"}, {"step": "cyclo[C(C)CCHCHCH]* → CCHCHCHCC*", "values": "as above"}, {"step": "CCHCHCHCC* → CCHCHCHC* + C*", "values": "as above"}, {"step": "2 H* → H2*", "times": "3", "values": "as above"}, {"step": "H2* → H2(g)", "times": "3", "values": "as above"}, {"step": "Ir* → Ir(s)", "values": "as above"}]}, "by_thermodynamics": {"about": "Each reactant's most favourable overall reaction by itself or with the film, whatever its rate, among the calculated solids and this network's gases, by rev-vdW-DF2's free energy at 300 °C.", "Ir(MeCp)(chd)": {"reaction": "Ir(MeCp)(chd)(g) → Ir(s) + 33/4 C(s) + 15/4 CH4(g)", "electronic energy, and free energy at 200, 300 and 400 °C with each gas at 1 bar, in eV": {"rev-vdW-DF2": [-5.45, -7.22, -7.55, -7.87], "r²SCAN+rVV10": [-5.63, -7.41, -7.73, -8.05], "optB88-vdW": [-5.64, -7.41, -7.74, -8.06], "RPBE": [-4.45, -6.23, -6.56, -6.87]}, "agreement": "The functionals agree on the sign at 300 °C, where they differ by up to 1.18 eV, or 16% of its mean size."}, "O3": {"reaction": "3/2 Ir(s) + O3(g) → 3/2 IrO2(s)", "electronic energy, and free energy at 200, 300 and 400 °C with each gas at 1 bar, in eV": {"rev-vdW-DF2": [-5.52, -4.38, -4.16, -3.93], "r²SCAN+rVV10": [-6.27, -5.12, -4.9, -4.68], "optB88-vdW": [-5.96, -4.81, -4.59, -4.37], "RPBE": [-4.19, -3.04, -2.82, -2.6]}, "agreement": "The functionals agree on the sign at 300 °C, where they differ by up to 2.08 eV, or 51% of its mean size."}, "H2": "none"}, "decomposition_in_the_gas": {"method": "Single points in Gaussian bases in our DFT code, on PBE0-D3(BJ) structures, for the single steps that a search with the learned potential OrbMol-v2 found likeliest. Saddles have transition-state theory's rates, and bonds that break without one a ceiling, from rejoining at every collision. The rates are for 10 Pa of the vapour in 100 Pa of N2, and are forward ones alone, so less is lost where the products rejoin. Surfaces, chains and routes of several steps aren't counted, and can be far faster. Against 5 measured rates of silanes' and aluminium alkyls' eliminations at high pressure, the rates were off by a mean factor of 18.1 in ωB97M-V, 19.8 in PBE0-D3(BJ) and 86.0 in r²SCAN-D4. As free-energy barriers, in ωB97M-V, 8 differences between them of over 0.2 eV (0.68 on average) were 29% off, and 100% had the right sign. So ωB97M-V missed our pass mark (tenfold, with differences under 50% off and 85% right in sign). No transition metal's rate was checked, nor the slowing at low pressure. These rates aren't in the simulation.", "Ir(MeCp)(chd)": {"fastest_at_400_°C": "Ir(MeCp)(chd) → IrH(chd) + cyclo[C(CH2)CHCHCHCH]", "doubts": ["A cyclic diene can pass its hydrogens to the metal and on to another ligand, or lose them as H2, in several steps, which the total lacks."], "log10 of a ceiling on the calculated channels' forward rate per second at 200, 300 and 400 °C": {"ωB97M-V": [-22.2, -14.9, -9.7], "PBE0-D3(BJ)": [-22.1, -14.8, -9.7], "r²SCAN-D4": [-19.7, -12.8, -7.9], "ωB97M(2)": [-24.3, -16.7, -11.3], "CCSD(T)": [-21.0, -13.8, -8.8]}}, "O3": {"fastest_at_400_°C": "O3 → O2 + O", "log10 of a ceiling on the calculated channels' forward rate per second at 200, 300 and 400 °C": {"ωB97M-V": [0.5, 1.8, 2.7], "PBE0-D3(BJ)": [0.5, 1.8, 2.7], "r²SCAN-D4": [-1.4, 0.2, 1.4], "ωB97M(2)": [0.3, 1.6, 2.5], "CCSD(T)": [-1.6, 0.1, 1.3]}}, "H2": {"fastest_at_400_°C": "H2 → 2 H", "log10 of a ceiling on the calculated channels' forward rate per second at 200, 300 and 400 °C": {"ωB97M-V": [-39.8, -31.6, -25.8], "PBE0-D3(BJ)": [-38.0, -30.1, -24.5], "r²SCAN-D4": [-39.4, -31.3, -25.6], "ωB97M(2)": [-39.8, -31.6, -25.8], "CCSD(T)": [-40.2, -31.9, -26.1]}}}}, "simulated_growth": {"about": "Simulated every 25 °C. Growth is the metal's atoms a nm² in the last cycle, and counts from 0.15. It's unlimited, as in chemical vapour deposition, if it's over 30 or if a dose of the precursor by itself still deposits over a quarter as much after 200 to 1,900 s of it, on the shared steps, which lack any traps or routes that this cycle's add. That deposit may then still be changing, by tenfold or more. What one reactant deposits otherwise is named at about that share, and etching is a net loss of the metal. Such rates assume an endless supply of gas. Self-limited growth needn't be saturated, since the cycle may clear the residues that stop a reactant by itself. A window is where growth is self-limited, the metal's share of the deposit is within 9 at.% of the film's, the precursor doesn't go on depositing with its residues, and no foreign solid is named. One is named only if it's favoured at the end of every dose (in unlimited growth, of the precursor's), among the elements and the incomplete set of compounds, nearly all binary, that were calculated. The face also has to hold over one atom a nm² of each of its foreign elements, even if only in whole ligands, so a solid may be favoured within a window too. Of several, the one that gains most for each of its atoms is named, though another may be more stable. Where the cycles swing, and no solid passes that test in all of them, one that passes it in over half of them is named. Wherever growth passed those tests as self-limited, up to five cycles were also run with the precursor's dose 100 times as long, and likewise with that of any co-reactant with Al or Zn. The precursor's part of a deposit is its metal, and that co-reactant's is all the rest. Unless that part was then under 4.5 atoms a nm², or under 7.5 times the usual growth, whole runs followed with the dose 10 and 100 times as long, and one that swings gives its mean. A rise from one length to the next is steep if each usual dose's length adds over 0.15 atoms a nm², and over a quarter of the usual growth. Growth doesn't count as self-limited where that part passes 45 atoms a nm² (80 for the precursor on a metal, with a co-reactant of Si or B, or with one of Al or Zn where the precursor alone deposits under 0.15) with or after a steep rise, even if it then levels off. Where the hundredfold dose gave under 45, but over 13.5 and over 22.5 times the usual growth, a dose 1,000 times as long was run too, which counts only if its own rise is steep. All those runs start from the clean face, which a longer dose can poison sooner, so a rise can be missed. The amounts are given up to 400 °C, and not for the further runs. All four functionals put every checked deposition from a halide, a carbonyl or RuO4 too far uphill, by about half of its enthalpy's mean size, so a lack of growth, or etching, may be false even where they agree.", "doubt": "The precursor's carbon has no sink in the model's main runs, so any that stays shuts the face, and limits the growth by assumption. A lack of deposition by the precursor alone, or a window's upper end, is therefore no sign that it's stable. In the other limit, if its carbon can also become graphite with no barrier, which may be too easy, the precursor alone first goes on depositing at 425 °C in rev-vdW-DF2. Only bare C atoms and chains become graphite, so any other fragments can jam the face, and delay that by over 100 K. IrO2 or IrO3 leaves as fast as its vapour pressure in the model allows at 325 to 350 and 425 to 650 °C in rev-vdW-DF2; 500 to 650 °C in r²SCAN+rVV10; 325 to 650 °C in optB88-vdW. That rate is an upper bound, and the pressure can be several powers of ten off, so any etching, onset or end of growth there is unsure. Up to 400 °C the film is etched as IrO3 in only some functionals (400 °C in rev-vdW-DF2; 50 to 400 °C in RPBE), so that may be their error. At 50 °C that gas's vapour pressure is about 1e-21 Pa in rev-vdW-DF2, 1e-30 Pa in r²SCAN+rVV10, 1e-22 Pa in optB88-vdW and 1e2 Pa in RPBE.", "rev-vdW-DF2": {"outcomes": {"50 to 75 °C": "no growth of Ir", "100 to 375 °C": "self-limited growth", "400 to 650 °C": "etching"}, "°C": [100, 150, 200, 250, 300, 350, 400], "Ir in a cycle": [0.39, 2.0, 1.6, 1.5, 1.7, 1.5, -0.25], "Ir from the precursor alone, with no sink for its carbon": [0, 0, 0, 0, 0, 0, 0], "Ir from the precursor alone, if its residues can form solids, and its carbon graphite, with no barrier": [0, 0, 0, 0, 0, 0, 0], "earlier_cycles_that_did_grow_where_the_last_doesn't,_if_ten_or_more": {"75 °C": 16}, "C left in broken ligands by its first dose": [15, 14, 15, 15, 17, 18, 17], "at_75_°C_where_the_cycles_give_no_growth": {"left_on_each_nm2": {"CCHCHC*": 3.9, "O*": 2.5, "H*": 0.86, "CH*": 0.067}, "most_limiting_step": "Ir(MeCp)(chd)* → Ir(chd)* + (MeCp)*, in the dose and purge of Ir(MeCp)(chd). Its barrier on the bare face is 0.32 eV. Made ten times faster both ways, it raises the growth a few cycles later from 0.097 to 0.26, the most of 43 tried that pile up no residue. Over the last 20 of 200 more cycles the mean growth is 0.32 with that haste, and 0.096 without."}}, "r²SCAN+rVV10": {"outcomes": {"50 °C": "no growth of Ir, with solid C favoured", "75 to 550 °C": "self-limited growth", "575 to 650 °C": "etching"}, "°C": [100, 150, 200, 250, 300, 350, 400], "Ir in a cycle": [1.1, 2.0, 2.5, 2.0, 1.9, 1.8, 1.6], "Ir from the precursor alone, with no sink for its carbon": [0, 0, 0, 0, 0, 0, 0], "Ir from the precursor alone, if its residues can form solids, and its carbon graphite, with no barrier": [0, 0, 0, 0, 0, 0, 0], "still_changing_in_the_last_cycle": "150 °C", "where_the_layer_swings_from_cycle_to_cycle_so_that_the_last_ones'_mean_is_given": "75 °C", "C left in broken ligands by its first dose": [15, 16, 16, 16, 18, 19, 19], "at_50_°C_where_the_cycles_give_no_growth": {"left_on_each_nm2": {"H*": 13, "O*": 3.4, "cyclo[CH(O)CHCHCHCHCH]*": 1.2, "cyclo[C(CH2)CHCHCHCH]*": 1.1}, "most_limiting_step": "The face is still slowly filling with C, of which the doses remove less than they bring."}}, "optB88-vdW": {"outcomes": {"50 °C": "no growth of Ir, with solid C favoured", "75 °C": "self-limited growth, with solid C favoured", "100 to 375 °C": "self-limited growth", "400 °C": "no growth of Ir", "425 to 650 °C": "etching"}, "°C": [100, 150, 200, 250, 300, 350, 400], "Ir in a cycle": [1.5, 2.3, 2.4, 2.4, 2.4, 2.0, 0.065], "Ir from the precursor alone, with no sink for its carbon": [0.018, 0, 0, 0, 0, 0, 0], "Ir from the precursor alone, if its residues can form solids, and its carbon graphite, with no barrier": [0.025, 0, 0, 0, 0, 0, 1.5], "still_changing_in_the_last_cycle": "75 °C", "C left in broken ligands by its first dose": [13, 16, 16, 17, 18, 19, 18], "at_50_°C_where_the_cycles_give_no_growth": {"left_on_each_nm2": {"O*": 5.3, "CCHCHCHCC*": 1.2, "H*": 1.2, "CHCCHCHC*": 0.92}, "most_limiting_step": "CCHCH(O)CHC* → CCHCHO* + CHC*, in the dose and purge of O3. Its barrier on the bare face is 0.84 eV. Made ten times faster both ways, it raises the growth a few cycles later from 0.01 to 0.057, the most of 48 tried that pile up no residue. Over the last 20 of 200 more cycles the mean growth is 0.03 with that haste, and 0.0061 without."}}, "RPBE": {"outcomes": {"50 to 650 °C": "etching"}, "°C": [100, 150, 200, 250, 300, 350, 400], "Ir in a cycle": [-1.5, -6200000, -5800000, -5500000, -5300000, -5100000, -4900000], "Ir from the precursor alone, with no sink for its carbon": [0, 0, 0, 0, 0, 0, 0], "Ir from the precursor alone, if its residues can form solids, and its carbon graphite, with no barrier": [0, 0, 0, 0, 0, 0, 0], "C left in broken ligands by its first dose": [0, 0, 0, 0, 0, 0, 0]}, "rev-vdW-DF2, if every adsorbate crowds every other": {"50 to 125 °C": "no growth of Ir, with solid IrO2 favoured", "150 °C": "self-limited growth", "175 to 200 °C": "no growth of Ir, with solid IrO2 favoured", "225 to 275 °C": "self-limited growth", "300 to 425 °C": "self-limited growth, with solid C favoured", "450 to 575 °C": "etching, with solid C favoured", "600 to 650 °C": "etching"}}, "one_simulated_cycle": {"about": "Cycle 4 of rev-vdW-DF2's simulation at 250 °C, on each nm². Only the largest amounts are given.", "doses": [{"dose": "Ir(MeCp)(chd)", "gases_given_off_less_taken_up": {"H2(g)": 5.3, "Ir(MeCp)(chd)(g)": -1.5, "C6H6(g)": 0.48}, "left_after_its_purge": {"CCHCHCHC*": 2.5, "CH*": 0.59, "C*": 0.4, "CHCCHC*": 0.37, "CCHCHC*": 0.17, "CCHC*": 0.1}}, {"dose": "O3", "gases_given_off_less_taken_up": {"O2(g)": 1400000, "O3(g)": -950000, "CO2(g)": 15, "H2O(g)": 4.4, "H2(g)": 0.017}, "left_after_its_purge": {"O*": 11, "CCHCHC*": 0.15, "IrO3*": 0.052}}, {"dose": "H2", "gases_given_off_less_taken_up": {"H2O(g)": 11, "H2(g)": -11, "CH4(g)": 0.017}, "left_after_its_purge": {"C*": 0.49, "CH*": 0.1}}]}, "simulated_window_up_to_400_°C": {"rev-vdW-DF2": "100 to 375 °C", "r²SCAN+rVV10": "75 to 400 °C", "optB88-vdW": "100 to 375 °C", "RPBE": "none", "agreement": "The functionals disagree on whether there is one.", "rev-vdW-DF2, if every adsorbate crowds every other": "150 and 225 to 275 °C", "rev-vdW-DF2, if the steps whose tops weren't found have no barrier": "100 to 375 °C", "what the precursor's own deposition leaves of each window if its carbon can also become graphite with no barrier": {"rev-vdW-DF2": "100 to 375 °C", "r²SCAN+rVV10": "75 to 400 °C", "optB88-vdW": "100 to 375 °C"}, "caveat": "Within rev-vdW-DF2's window, a long dose of the precursor by itself favours solid C. It might go on decomposing on that solid, which the model can't show, so a real window may end far lower.", "solids_within_a_cycle": "At 250 °C rev-vdW-DF2 favours solid C after Ir(MeCp)(chd), by 0.65 eV an atom; and IrO2 after O3, by 1.05 eV an atom. The model keeps such atoms on top, for another dose to remove, so a real film may be less pure, or that solid.", "self-limited growth, without the window's other conditions": {"rev-vdW-DF2": "100 to 375 °C", "r²SCAN+rVV10": "75 to 400 °C", "optB88-vdW": "75 to 375 °C", "RPBE": "none"}}}